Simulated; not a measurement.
{"material": "P-3m1 Mg(OH)₂(0001) on Fm-3m TaC(100)", "what": "A dielectric film's permittivity, and the inverse capacitance of its ideal interface, calculated in r²SCAN+rVV10", "check_against_measurements": "The interface capacitance from this method failed its check against measurements, so it is only an ideal, abrupt interface's and shouldn't be taken for a real device's. On six measured capacitors it did worse than guessing, being about 60 m²/F too low for two of amorphous Al₂O₃, for which sapphire stood in, and from 7 too low to 9 too high for the others. The permittivities were far better than guessing, but also missed the bars that were set beforehand: the static one through a few crystals with soft modes, and the electronic one narrowly.", "cell": {"method": "Both lattices are from r²SCAN+rVV10 in VASP, and the electrode is strained to fit the film. This is the pair's smallest fit, whose faces needn't be those that would grow. The learned potential PET-MAD, with D3's dispersion, relaxed 32 placings and chose the endings and how the two lie. r²SCAN+rVV10 in our DFT code then relaxed the stack to 0.01 eV/Å, within any symmetry that it nearly had, and with the electrode's last 3 Å held where that potential left it. The DFT runs have no spin. It wasn't searched for unstable modes, and nothing tests whether the two would react.", "film": {"bulk_lattice_lengths_A": [3.12, 3.12, 4.574], "atoms": 150, "thickness_between_outer_atoms_A": 22.4, "plane_at_the_interface_before_relaxing": "6 H"}, "electrode": {"bulk_lattice_lengths_A": [4.455, 4.455, 4.455], "atoms": 50, "thickness_between_outer_atoms_A": 9.0, "plane_at_the_interface_before_relaxing": "5 Ta and 5 C", "strain_in_the_plane": "+2.9% and −1.0%"}, "shortest_distance_across": "2.03 Å, from the electrode's C to the film's H"}, "definitions": "The permittivity is along the film's normal. For a film of thickness t, 1/C per area is t/(ε ε₀) plus this one interface's inverse capacitance, and a capacitor's other interface adds its own. t counts from where the film would begin if all its atoms had the density of its middle, and each Å by which that plane is moved into the film adds 11.29/ε m²/F. A negative value only means that the film acts thinner than t. The added oxide thickness is the same quantity in Å of SiO₂. The electrode's imperfect screening is included. A small part of that, the Fermi level's rise within its bands, was worked out from its levels outside the program. Here t counts from 1.56 Å above the electrode's highest atom. Our DFT code's own output counts t from the input's dielectric_boundary, midway between the two sides, and lacks that small part, so it prints another value.", "with_relaxed_ions": {"method": "r²SCAN+rVV10, on 8×2 k-points with 0.15 eV of Gaussian smearing. A charged sheet over the film draws in 3×10¹² electrons per cm², and the values come from a straight line through the potential's change in the film. The ions relax in its field, at 0 K, with the film free along its normal and in shear but clamped in its plane. In it, freeing the ions lowered the inverse capacitance by over 2 m²/F, which is our sign to check it. Only the small part from the Fermi level's rise is taken from that run. For these values the stack was run again, after a tighter relaxation. That moved atoms up to 0.06 Å from the structure below, and for these values t counts from 1.56 Å above the highest atom under the film.", "program": "Our DFT code (PAW, with plane waves that fade out by 594 eV)", "known_error": "Untested on this build. The inverse capacitance failed its check. It can also be sensitive to how tightly a stack was relaxed.", "warnings": ["Some of these results are doubtful; see the notes after them."], "errors_from_the_lines_bend_and_any_leak_alone": {"permittivity": 0.0008, "inverse_capacitance_m2_per_F": 0.007}, "static_permittivity": 4.05, "inverse_interface_capacitance_m2_per_F": -5.1, "added_oxide_thickness_A": -1.7, "notes_on_the_results": {"warnings": ["Relaxing the ions changes the inverse capacitance by 8 m²/F. So large a step can come from a soft shift of the whole film, which depends on this cell's own bonding.", "With so large a step, the response may not be linear, so the inverse capacitance holds only for this number of carriers. A weaker gate's may differ by much more than the error below."]}}, "with_frozen_ions": {"method": "r²SCAN+rVV10, on 8×2 k-points with 0.15 eV of Gaussian smearing. A charged sheet over the film draws in 3×10¹² electrons per cm², and the values come from a straight line through the potential's change in the film. The ions are frozen.", "program": "Our DFT code (PAW, 500 eV)", "known_error": "The permittivity was 5% too high on average, against 36 measured crystals. This inverse capacitance wasn't compared with measurements. A k-mesh twice as fine moved it by up to 0.3 m²/F on ten electrodes. VASP repeated it within 0.5 on five of the six stacks that had a value in both codes.", "errors_from_the_lines_bend_and_any_leak_alone": {"permittivity": 0.0006, "inverse_capacitance_m2_per_F": 0.01}, "electronic_permittivity": 2.55, "inverse_interface_capacitance_m2_per_F": 2.6, "added_oxide_thickness_A": 0.9}, "bulk_crystal": {"method": "The dielectric response of the film's bulk crystal in r²SCAN+rVV10, along the film's normal, at 0 K and in a fixed cell", "program": "our DFT code", "known_error": "Against measurements, the electronic value was 5% too high on average (41 crystals). The static one was a median of 5% off (43), but up to 60% too high where a mode is soft, and over three times too high in rutile.", "pressure_at_this_lattice_GPa": 1.1, "static_permittivity": 4.1, "electronic_permittivity": 2.56}, "structure": {"about": "As relaxed above. The first 150 atoms are the film's.", "cell_in_the_plane_A": [[3.12, 0.0], [0.0, 16.211]], "symbols": "H O Mg O H H O Mg O H H O Mg O H H O Mg O H H O Mg O H H O Mg O H H O Mg O H H O Mg O H H O Mg O H H O Mg O H H O Mg O H H O Mg O H H O Mg O H H O Mg O H H O Mg O H H O Mg O H H O Mg O H H O Mg O H H O Mg O H H O Mg O H H O Mg O H H O Mg O H H O Mg O H H O Mg O H H O Mg O H H O Mg O H H O Mg O H H O Mg O H H O Mg O H H O Mg O H Ta C Ta C Ta C Ta C Ta C Ta C Ta C Ta C Ta C Ta C Ta C Ta C Ta C Ta C Ta C Ta C Ta C Ta C Ta C Ta C Ta C Ta C Ta C Ta C Ta C", "positions_A": "1.46 1.12 39.37; 1.46 1.12 38.41; -0.10 16.43 37.38; -0.10 2.02 36.34; -0.10 2.02 35.38; 1.46 1.12 34.76; 1.46 1.12 33.79; -0.10 0.22 32.75; -0.10 2.02 31.71; -0.10 2.02 30.75; 1.46 1.12 30.13; 1.46 1.12 29.17; -0.10 0.22 28.13; -0.10 2.02 27.09; -0.10 2.02 26.13; 1.46 1.13 25.51; 1.46 1.13 24.55; -0.10 0.22 23.52; -0.10 2.02 22.47; -0.07 1.99 21.51; 1.50 1.13 20.88; 1.48 1.15 19.92; 3.03 0.21 18.88; 2.98 2.02 17.80; 0.19 2.36 16.96; -0.10 3.83 39.37; -0.10 3.83 38.41; 1.46 2.93 37.38; 1.46 4.73 36.34; 1.46 4.73 35.38; 3.02 3.83 34.76; 3.02 3.83 33.79; 1.46 2.92 32.75; 1.46 4.73 31.71; 1.46 4.73 30.75; 3.02 3.83 30.13; 3.02 3.83 29.17; 1.46 2.93 28.13; 1.46 4.73 27.09; 1.46 4.72 26.13; 3.02 3.82 25.51; 3.02 3.82 24.55; 1.46 2.92 23.51; 1.46 4.73 22.47; 1.44 4.74 21.51; 2.98 3.79 20.89; 3.00 3.83 19.93; 1.45 2.92 18.88; 1.48 4.75 17.87; 1.17 5.02 17.00; 1.46 6.53 39.37; 1.46 6.53 38.41; -0.10 5.63 37.38; -0.10 7.43 36.34; -0.10 7.43 35.38; 1.46 6.53 34.76; 1.46 6.53 33.79; -0.10 5.63 32.75; -0.10 7.43 31.71; -0.10 7.43 30.75; 1.46 6.53 30.13; 1.46 6.53 29.17; -0.10 5.63 28.13; -0.10 7.43 27.09; -0.10 7.43 26.13; 1.46 6.53 25.52; 1.46 6.53 24.55; -0.10 5.63 23.51; -0.10 7.43 22.48; -0.08 7.45 21.52; 1.48 6.60 20.91; 1.46 6.56 19.95; 3.01 5.63 18.96; -0.10 7.41 17.78; 0.36 7.03 17.01; -0.10 9.23 39.37; -0.10 9.23 38.41; 1.46 8.33 37.38; 1.46 10.13 36.34; 1.46 10.13 35.38; -0.10 9.23 34.76; -0.10 9.23 33.79; 1.46 8.33 32.75; 1.46 10.13 31.72; 1.46 10.13 30.75; -0.10 9.23 30.14; -0.10 9.23 29.17; 1.46 8.33 28.13; 1.46 10.13 27.10; 1.46 10.13 26.13; -0.10 9.23 25.52; -0.10 9.23 24.56; 1.46 8.33 23.52; 1.46 10.12 22.48; 1.44 10.14 21.52; 3.00 9.21 20.87; 3.02 9.20 19.91; 1.46 8.34 18.87; 1.47 10.13 17.85; 1.20 9.88 16.96; 1.46 11.93 39.37; 1.46 11.93 38.41; -0.10 11.03 37.38; -0.10 12.83 36.34; -0.10 12.83 35.38; 1.46 11.93 34.76; 1.46 11.93 33.80; -0.10 11.03 32.76; -0.10 12.83 31.72; -0.10 12.83 30.75; 1.46 11.93 30.14; 1.46 11.93 29.18; -0.10 11.03 28.14; -0.10 12.83 27.10; -0.10 12.83 26.13; 1.47 11.93 25.52; 1.47 11.93 24.56; -0.10 11.03 23.52; -0.10 12.83 22.48; -0.06 12.84 21.52; 1.51 11.92 20.92; 1.48 11.90 19.96; 3.03 11.04 18.89; -0.08 12.83 17.90; 0.18 12.74 16.98; -0.10 14.63 39.37; -0.10 14.63 38.41; 1.46 13.73 37.38; 1.46 15.53 36.34; 1.46 15.53 35.38; -0.10 14.63 34.76; -0.10 14.63 33.80; 1.46 13.73 32.75; 1.46 15.53 31.72; 1.46 15.53 30.75; -0.10 14.63 30.14; -0.10 14.63 29.18; 1.46 13.73 28.14; 1.46 15.53 27.10; 1.46 15.53 26.13; -0.10 14.63 25.52; -0.10 14.63 24.56; 1.46 13.73 23.52; 1.46 15.54 22.48; 1.44 15.52 21.52; 3.00 14.64 20.93; 3.03 14.63 19.97; 1.48 13.73 18.91; 1.49 15.52 17.90; 1.28 15.62 16.96; 2.35 1.24 6.21; 0.79 15.83 6.00; 0.79 15.83 8.34; 2.35 1.24 8.27; 2.35 1.24 10.51; 0.79 15.83 10.53; 0.79 15.84 12.74; 2.35 1.24 12.74; 2.35 1.24 14.85; 0.79 15.83 15.00; 2.35 14.21 6.21; 0.79 12.59 6.00; 0.79 12.59 8.34; 2.35 14.21 8.27; 2.35 14.21 10.51; 0.79 12.59 10.53; 0.79 12.60 12.73; 2.35 14.21 12.74; 2.35 14.21 14.83; 0.79 12.59 14.99; 2.35 10.97 6.21; 0.79 9.35 6.00; 0.79 9.35 8.34; 2.35 10.97 8.27; 2.35 10.97 10.51; 0.79 9.35 10.53; 0.79 9.32 12.74; 2.35 10.96 12.74; 2.34 10.97 14.83; 0.79 9.35 15.00; 2.35 7.73 6.21; 0.79 6.11 6.00; 0.79 6.10 8.34; 2.35 7.73 8.27; 2.35 7.72 10.51; 0.79 6.10 10.54; 0.79 6.14 12.76; 2.35 7.73 12.75; 2.36 7.73 14.87; 0.79 6.09 15.03; 2.35 4.49 6.21; 0.79 2.86 6.00; 0.79 2.86 8.34; 2.35 4.48 8.27; 2.35 4.48 10.51; 0.79 2.87 10.53; 0.79 2.83 12.73; 2.35 4.48 12.74; 2.35 4.47 14.83; 0.79 2.87 15.00"}, "run_times": ["structure search with the learned potential PET-MAD and D3 (200 atoms): 411 s on 16 vCPUs (Intel Xeon).", "r²SCAN+rVV10 relaxation of the stack in our DFT code (200 atoms): 534 s on 32 vCPUs (AMD EPYC).", "r²SCAN+rVV10 gating of the stack with frozen ions in our DFT code (200 atoms): 782 s on 16 vCPUs (AMD EPYC).", "r²SCAN+rVV10 gating of the stack with relaxed ions in our DFT code (200 atoms): 2,277 s on 32 vCPUs (AMD EPYC).", "r²SCAN+rVV10 dielectric response of the bulk crystal in our DFT code (5 atoms): 28 s on 16 vCPUs (AMD EPYC).", "r²SCAN+rVV10 gating of the stack with relaxed ions in our DFT code (200 atoms): 5,045 s on 60 vCPUs (Intel Xeon)."]}